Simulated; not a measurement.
{"formula": "TlTbS2", "space_group": "R-3m", "property": "orbital make-up of the electronic states", "method": {"name": "r²SCAN+rVV10, with Löwdin's projections of the states", "program": "our DFT code", "known_error": "In our tests on 61 crystals, our DFT code and VASP agreed within 0.05 eV on a centre and 1 point on a share nine times in ten, but another choice of orbitals often changes a share by 10 to 60% of itself, and typically moves a centre by 0.1 eV, or by 0.3 for an early metal's d and 0.7 for a metal's p."}, "notes": ["Our DFT code projects the states on free atoms' orbitals, made orthogonal by Löwdin's method, and our own script averages over energy, so counts and shares are approximate.", "A shell's centre is the mean energy of the middle 80% of its filled states, over all its element's atoms, and its marks are the means around their 10% and 90% points. Its count includes its share of the bonds, so a formally empty shell has one too.", "Energies are from the valence-band top, and states are counted down to −17 eV. A shell may have gaps between its marks, so its centre is a mean and needn't be a level. Weight in a distant band can pull a mark far out, and the centre too.", "The shares of the highest filled and the lowest empty state are means over any states that are degenerate with them. Those within 0.3 eV can differ, since a flatter band nearby can outweigh that state.", "The rest of the states lies in shells that aren't named, such as most elements' outer s, or in no orbital, as between the atoms. Most metals' empty p shells aren't projected on, so their neighbours' counts and shares take in part of that weight.", "The d shell of Tb is wide enough to take in part of the neighbours' states, so its weight in the filled states can be too high.", "These states are calculated without spin–orbit coupling, which would split Tl 6p.", "The remaining notes are on the crystal's structure and ground state.", "Tb is calculated as trivalent, with its 4f electrons held in the core, so their moment and levels are left out. Its PAW file is pslibrary's, regenerated with an added f projector that was set by agreement with VASP.", "The gap in r²SCAN+rVV10 is typically 20 to 30% too narrow, by our tests.", "With spin–orbit coupling a gap in r²SCAN+rVV10 is usually too narrow, so it needn't be nearer the real one than the gap without.", "The ground state's values with spin–orbit coupling are our DFT code's without it, plus the changes that VASP finds in r²SCAN, since our DFT code can't add it with our PAW files that hold 4f electrons in the core."], "caution": "The crystal's structure or ground state is in some doubt; see the notes after the results.", "values": {"filled_shells": {"Tl 6s": {"electrons_per_atom": 1.9, "centre_eV": -4.59, "lower_mark_eV": -6.2, "upper_mark_eV": -1.4}, "Tl 6p": {"electrons_per_atom": 0.9, "centre_eV": null, "lower_mark_eV": null, "upper_mark_eV": -2.2}, "Tb 5d": {"electrons_per_atom": 1.8, "centre_eV": null, "lower_mark_eV": null, "upper_mark_eV": -1.7}, "S 3p": {"electrons_per_atom": 4.7, "centre_eV": -2.6, "lower_mark_eV": -4.2, "upper_mark_eV": -1.4}}, "shares_within_0.3_eV_of_the_valence_band_top_percent": {"S 3p": 76, "Tl 6s": 20, "Tb 5d": 1, "Tl 6p": 1, "the rest": 2}, "shares_within_0.3_eV_of_the_conduction_band_bottom_percent": {"Tb 5d": 44, "Tl 6p": 31, "S 3p": 12, "Tl 6s": 1, "the rest": 12}, "shares_of_the_highest_filled_state_percent": {"S 3p": 78, "Tl 6s": 20, "the rest": 2}, "shares_of_the_lowest_empty_state_percent": {"Tl 6p": 56, "S 3p": 16, "Tb 5d": 13, "Tl 6s": 1, "the rest": 15}}, "structure": {"cell": {"a": 4.006, "c": 22.365}, "sites": [["Tl", "3a", 0, 0, 0], ["Tb", "3b", 0, 0, 0.5], ["S", "6c", 0, 0, 0.2337]], "relaxed_in": "r²SCAN+rVV10", "starting_structure": "a calculated one from the Materials Project"}, "ground_state": {"method": "r²SCAN+rVV10", "program": "our DFT code", "energy_above_hull_meV_per_atom": 0, "magnetic_order_without_4f_moments": "none"}, "notes_on_the_results": {"notes": ["Part of Tl 6p lies far down, among the s bands, which pull its lower mark down to −12.5 eV, and can pull its centre too, which comes out at −5.04 eV, so neither is given as a value.", "Part of Tb 5d lies far down, among the s bands, which pull its lower mark down to −12.3 eV, and can pull its centre too, which comes out at −3.95 eV, so neither is given as a value.", "The remaining notes are on the crystal's structure and ground state.", "The ground state's band edges weren't searched for again with spin–orbit coupling, so its gap with that may be too wide."]}, "run_times": {"this_property": ["Our DFT code, r²SCAN+rVV10 single point with density of states (4 atoms, 8×8×8 k-mesh, 16×16×16 k-mesh for the density of states): 6 s on 16 vCPUs (AMD EPYC)."]}}